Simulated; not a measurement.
{"formula": "RbNp(SO4)2", "space_group": "P2_1/c", "property": "Bader charges", "method": {"name": "r²SCAN+U (U = 1 eV on Np), with Bader's analysis of the density", "program": "our DFT code", "known_error": "In our tests on over 100 crystals, our DFT code's and VASP's mean charges of an element differed by 0.01 e in the median, and by about 0.3 e at most, in perchlorates, where our DFT code's match a calculation with all the electrons."}, "notes": ["A Bader charge is not an oxidation state: in a salt it's usually smaller, and in an alloy it also counts how the atoms share the space.", "Our own script averages the atoms' charges, and gives any maximum of the density on a bond between two like atoms of a non-metal or metalloid to those atoms.", "The values leave out spin–orbit coupling.", "The remaining notes are on the crystal's structure and ground state.", "The ground state's moments on neptunium are the spins alone, without the orbital moments that spin–orbit coupling brings. The real moments on neptunium, and their order, may be quite different, or they may vanish.", "With spin–orbit coupling a gap in r²SCAN+U is usually too narrow, so it needn't be nearer the real one than the gap without.", "r²SCAN+U can choose the wrong magnetic order, or give one to a crystal that really has none."], "caution": "The crystal's structure or ground state is in some doubt; see the notes after the results.", "structure": {"cell": {"a": 9.222, "b": 5.399, "c": 15.277, "beta": 114.15}, "sites": [["Rb", "4e", 0.2352, 0.2356, 0.3787], ["Np", "4e", 0.2704, 0.6868, 0.1346], ["S", "4e", 0.0334, 0.24, 0.1012], ["S", "4e", 0.4941, 0.2264, 0.1423], ["O", "4e", 0.0681, 0.0612, 0.674], ["O", "4e", 0.0877, 0.502, 0.6491], ["O", "4e", 0.1227, 0.1946, 0.5425], ["O", "4e", 0.1387, 0.7245, 0.4594], ["O", "4e", 0.3306, 0.71, 0.3093], ["O", "4e", 0.4278, 0.5016, 0.5877], ["O", "4e", 0.4332, 0.2373, 0.7189], ["O", "4e", 0.4468, 0.0544, 0.5788]], "relaxed_in": "r²SCAN+U (U = 1 eV on Np)", "starting_structure": "a measured one from the Crystallography Open Database"}, "values": {"mean_charges_e": {"Rb": 0.92, "Np": 2.33, "S": 4.07, "O": -1.42}, "mean_basin_volumes_Å3": {"Rb": 25.8, "Np": 18.1, "S": 3.4, "O": 15.3}}, "ground_state": {"method": "r²SCAN+U", "program": "our DFT code", "energy_above_hull_meV_per_atom": 0, "magnetic_order": "ferromagnetic", "kind_of_order_is_decided_in_this_method": false}, "notes_on_the_results": {"notes": ["The remaining notes are on the crystal's structure and ground state.", "The magnetic order is undecided, since the lowest states are too close to rank with confidence.", "The ground state's band edges weren't searched for again with spin–orbit coupling, so its gap with that may be too wide."]}, "run_times": {"this_property": ["Our DFT code, r²SCAN+U single point with Bader charges (48 atoms, 60 k-points, spin-polarised): 2.7 min on 16 vCPUs (AMD EPYC)."]}}